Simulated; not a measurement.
{"material": "Cu on AlN(0001)", "family": "contacts to nitride semiconductors", "design": {"semiconductor": "AlN", "face": "(0001)", "contact": "Cu"}, "name": "Cu on AlN(0001)", "semiconductor": "AlN", "semiconductor_face": "(0001)", "contact": "Cu", "contact_structure": "fcc", "contact_space_group": "Fm-3m", "spin": "none, so any magnetic order is left out", "terminating_element": null, "segregated_element": null, "method": "Periodic cells of alternating semiconductor and contact, each with two interfaces and its own orientation of the contact, which takes the strain. The learned potential PET-MAD chose each cell's endings and arrangement. Our DFT code then relaxed all but the semiconductor's middle in r²SCAN (PAW, 480 eV). A barrier joins r²SCAN's Fermi level to the bulk's HSE06 band edges through the electrostatic potential in that middle, with spin–orbit coupling in the valence edge. It is the named face's, and the interface energy is the mean of that face's and the opposite one's. The interface energy is against the bulk semiconductor and the strained contact, whose strain energy is the learned potential's, at the chemical potentials given, which are in the middle of any range that is left free, and against the pure element for any added atoms. That with no reservoir has each cell at the potentials that favour it least, of those that the two crystals allow. A relaxation has settled once its forces are under 0.12 eV/Å and the next step promises under 0.03 eV, or once they are under 0.35 eV/Å and two steps have gained under 0.03 eV.", "check_against_measurements": {"summary": "This method failed its comparison with measurements on such contacts. Against published electron barriers of 13 contacts on GaN and AlN, it was 1.16 eV off (root mean square), though studies of n-type and p-type layers differ by more than that among themselves. Within one study, the difference between two contacts was 1.00 eV off, which is worse than the 0.42 eV of predicting none. AlGaN₂, BN, most compounds and interface energies are unchecked. That comparison came before the search was made to favour stoichiometric faces, and a rerun of most of its cases was still worse than predicting none. The calculated gaps of GaN and AlN are 3.15 and 5.61 eV, against a measured 3.43 (Liu et al., MRS Proceedings) and 6.02 (Physical Review B 82, 075208, 2010). So these values are this method's, and aren't known to be a real contact's.", "properties": {}}, "notes": ["on this polar face the barrier is rough, as the potential's slope in the semiconductor's middle is followed in a straight line to the face", "every interface is clean and at 0 K; the search lets the outer 3 to 4 Å of each crystal mix, which for a reactive metal can take up most or all of the contact, as that may be only 11 Å thick", "the search is short and can miss the lowest arrangement, and the barriers have no image lowering or band bending", "the k-mesh is shifted to leave out the zone's centre, so states at a band's very edge aren't sampled; a negative barrier means that the Fermi level lies in the band, and its size is rough", "VASP supplied the band edges' small steps from the k-mesh to the true extrema, and the spin–orbit shift", "in choosing the cells, any more or less N than a stoichiometric face has was priced at whichever end of the semiconductor's range of chemical potentials favours it least", "the search could add or remove outer atoms, so the element that meets the contact needn't be the one that usually ends this face"], "electron_barrier_eV": 2.54, "hole_barrier_eV": 3.07, "hse06_band_gap_eV": 5.61, "interface_energy_J_per_m2": 2.18, "interface_energy_with_no_reservoir_J_per_m2": 2.18, "values_are": "means over the cells", "cells_without_a_result": 0, "barrier_standard_error_eV": 0.16, "barrier_standard_error_is": "from the 0.27 eV by which such a contact's cells usually scatter", "chemical_potentials_against_the_elements_eV": {"Al": -1.63, "N": -1.63, "Cu": 0.0}, "cells": [{"contact_face": "(111)", "contact_strains_percent": [2.2, 2.2], "area_angstrom2": 75.2, "formula": "Al81Cu91N81", "electron_barrier_eV": 2.71, "hole_barrier_eV": 2.9, "interface_energy_J_per_m2": 2.18, "rough_electron_barrier_at_the_opposite_face_eV": 3.36, "k_mesh": [4, 4, 1], "largest_force_eV_per_angstrom": 0.011, "relaxation_settled": true, "thickest_mixed_layer_angstrom": 0.0, "contact_atoms": 91, "contact_atoms_over_3.6_angstrom_from_the_semiconductors": 65, "structure_from_the_learned_potential": {"lattice_angstrom": [[9.318, 0.0, 0.0], [-4.659, 8.069, 0.0], [0.097, -0.924, 36.959]], "species": ["Cu", "Cu", "Cu", "Cu", "Cu", "Cu", "Cu", "Cu", "Cu", "Cu", "Cu", "Cu", "Cu", "Cu", "Cu", "Cu", "Cu", "Cu", "Cu", "Cu", "Cu", "Cu", "Cu", "Cu", "Cu", "Cu", "N", "N", "N", "N", "N", "N", "N", "N", "N", "Al", "Al", "Al", "Al", "Al", "Al", "Al", "Al", "Al", "N", "N", "N", "N", "N", "N", "N", "N", "N", "Al", "Al", "Al", "Al", "Al", "Al", "Al", "Al", "Al", "N", "N", "N", "N", "N", "N", "N", "N", "N", "Al", "Al", "Al", "Al", "Al", "Al", "Al", "Al", "Al", "N", "N", "N", "N", "N", "N", "N", "N", "N", "Al", "Al", "Al", "Al", "Al", "Al", "Al", "Al", "Al", "N", "N", "N", "N", "N", "N", "N", "N", "N", "Al", "Al", "Al", "Al", "Al", "Al", "Al", "Al", "Al", "N", "N", "N", "N", "N", "N", "N", "N", "N", "Al", "Al", "Al", "Al", "Al", "Al", "Al", "Al", "Al", "N", "N", "N", "N", "N", "N", "N", "N", "N", "Al", "Al", "Al", "Al", "Al", "Al", "Al", "Al", "Al", "N", "N", "N", "N", "N", "N", "N", "N", "N", "Al", "Al", "Al", "Al", "Al", "Al", "Al", "Al", "Al", "N", "N", "N", "N", "N", "N", "N", "N", "N", "Al", "Al", "Al", "Al", "Al", "Al", "Al", "Al", "Al", "Cu", "Cu", "Cu", "Cu", "Cu", "Cu", "Cu", "Cu", "Cu", "Cu", "Cu", "Cu", "Cu", "Cu", "Cu", "Cu", "Cu", "Cu", "Cu", "Cu", "Cu", "Cu", "Cu", "Cu", "Cu", "Cu", "Cu", "Cu", "Cu", "Cu", "Cu", "Cu", "Cu", "Cu", "Cu", "Cu", "Cu", "Cu", "Cu", "Cu", "Cu", "Cu", "Cu", "Cu", "Cu", "Cu", "Cu", "Cu", "Cu", "Cu", "Cu", "Cu", "Cu", "Cu", "Cu", "Cu", "Cu", "Cu", "Cu", "Cu", "Cu", "Cu", "Cu", "Cu", "Cu"], "cartesian_positions_angstrom": [[3.226, 3.538, -14.203], [3.978, 6.067, -14.179], [0.674, 2.932, -14.168], [5.055, 1.634, -14.165], [5.724, 4.178, -14.163], [7.505, 2.292, -14.156], [0.032, 0.48, -14.158], [1.425, 5.378, -14.148], [2.187, 7.849, -14.148], [2.549, 1.082, -14.143], [-2.843, 6.695, -14.127], [-1.115, 4.791, -14.122], [-0.332, 7.243, -14.114], [4.225, 4.641, -12.214], [1.778, 3.831, -12.176], [3.749, 2.154, -12.167], [2.501, 6.32, -12.131], [-2.648, 5.299, -12.118], [6.085, 2.776, -12.133], [4.992, 7.202, -12.123], [5.52, 0.16, -12.116], [-0.026, 5.697, -12.111], [-1.683, 7.772, -12.11], [-0.821, 3.281, -12.116], [1.151, 1.515, -12.12], [7.904, 0.856, -12.107], [3.11, 5.376, -10.302], [4.654, 2.68, -10.302], [1.554, 2.69, -10.301], [4.66, 8.06, -10.266], [-1.555, 2.691, -10.266], [1.547, 8.064, -10.228], [-3.099, 5.37, -10.192], [-1.558, 8.061, -10.172], [0.001, 5.382, -10.173], [-0.002, 1.792, -9.681], [3.108, 7.171, -9.669], [6.208, 1.783, -9.669], [4.665, 4.473, -9.667], [1.553, 4.488, -9.663], [3.097, 1.783, -9.662], [-3.103, 7.161, -9.644], [-1.547, 4.483, -9.643], [-0.006, 7.17, -9.634], [0.002, 1.79, -7.782], [4.652, 4.477, -7.773], [3.106, 7.169, -7.773], [6.212, 1.797, -7.773], [1.562, 4.476, -7.769], [3.106, 1.8, -7.768], [-3.114, 7.171, -7.748], [-1.55, 4.476, -7.748], [0.002, 7.176, -7.738], [0.004, 5.378, -7.173], [6.213, 0.001, -7.173], [3.103, 0.001, -7.173], [6.21, 5.375, -7.174], [9.315, -0.001, -7.173], [1.552, 2.688, -7.174], [-1.551, 2.687, -7.173], [3.107, 5.378, -7.172], [4.658, 2.689, -7.172], [-0.004, 0.001, -5.274], [-1.551, 2.685, -5.274], [-3.108, 5.376, -5.272], [3.104, 0.002, -5.271], [1.552, 2.688, -5.275], [0.003, 5.376, -5.271], [6.215, 0.002, -5.273], [4.658, 2.688, -5.274], [3.107, 5.378, -5.274], [3.105, 7.172, -4.68], [6.212, 1.793, -4.68], [4.659, 4.482, -4.68], [-3.108, 7.172, -4.684], [-0.0, 1.792, -4.679], [-1.553, 4.481, -4.684], [0.0, 7.172, -4.686], [3.105, 1.792, -4.68], [1.553, 4.482, -4.68], [3.106, 7.173, -2.781], [6.212, 1.793, -2.781], [4.659, 4.483, -2.781], [-3.106, 7.173, -2.781], [0.0, 1.793, -2.781], [-1.553, 4.483, -2.781], [0.0, 7.173, -2.781], [3.106, 1.793, -2.781], [1.553, 4.483, -2.781], [0.0, 0.0, -2.193], [-1.553, 2.69, -2.193], [-3.106, 5.38, -2.193], [3.106, 0.0, -2.193], [1.553, 2.69, -2.193], [0.0, 5.38, -2.193], [6.212, 0.0, -2.193], [4.659, 2.69, -2.193], [3.106, 5.38, -2.193], [0.0, 0.0, -0.294], [-1.553, 2.69, -0.294], [-3.106, 5.38, -0.294], [3.106, 0.0, -0.294], [1.553, 2.69, -0.294], [0.0, 5.38, -0.294], [6.212, 0.0, -0.294], [4.659, 2.69, -0.294], [3.106, 5.38, -0.294], [3.106, 7.173, 0.294], [6.212, 1.793, 0.294], [4.659, 4.483, 0.294], [-3.106, 7.173, 0.294], [0.0, 1.793, 0.294], [-1.553, 4.483, 0.294], [0.0, 7.173, 0.294], [3.106, 1.793, 0.294], [1.553, 4.483, 0.294], [3.106, 7.173, 2.193], [6.212, 1.793, 2.193], [4.659, 4.483, 2.193], [-3.106, 7.173, 2.193], [0.0, 1.793, 2.193], [-1.553, 4.483, 2.193], [0.0, 7.173, 2.193], [3.106, 1.793, 2.193], [1.553, 4.483, 2.193], [0.0, 0.0, 2.781], [-1.553, 2.69, 2.781], [-3.106, 5.38, 2.781], [3.106, 0.0, 2.781], [1.553, 2.69, 2.781], [0.0, 5.38, 2.781], [6.212, 0.0, 2.781], [4.659, 2.69, 2.781], [3.106, 5.38, 2.781], [-0.001, 0.0, 4.689], [-1.553, 2.688, 4.69], [-3.105, 5.379, 4.688], [3.106, 0.001, 4.689], [1.554, 2.69, 4.689], [-0.001, 5.38, 4.689], [6.211, 0.001, 4.69], [4.66, 2.691, 4.69], [3.106, 5.38, 4.689], [3.104, 7.174, 5.264], [6.211, 1.794, 5.268], [4.66, 4.484, 5.264], [-3.106, 7.173, 5.261], [0.001, 1.793, 5.264], [-1.553, 4.481, 5.264], [-0.001, 7.173, 5.264], [3.108, 1.794, 5.265], [1.552, 4.483, 5.262], [-3.105, 7.174, 7.172], [1.553, 4.484, 7.176], [4.658, 4.488, 7.179], [0.004, 1.792, 7.179], [-0.003, 7.171, 7.179], [3.109, 1.798, 7.18], [-1.552, 4.48, 7.18], [3.102, 7.176, 7.18], [6.213, 1.794, 7.187], [3.103, 5.382, 7.738], [0.0, 5.378, 7.738], [-3.104, 5.384, 7.738], [-4.658, 8.067, 7.739], [1.555, 2.693, 7.738], [3.103, 0.003, 7.739], [-1.548, 2.687, 7.746], [1.547, 8.068, 7.746], [4.661, 2.697, 7.746], [-3.095, 5.384, 9.664], [4.655, 8.058, 9.664], [3.097, 0.009, 9.664], [3.099, 5.379, 9.671], [0.001, 5.374, 9.671], [1.556, 2.695, 9.672], [-1.542, 2.678, 9.682], [1.536, 8.065, 9.682], [4.663, 2.707, 9.681], [6.211, 1.794, 10.264], [-1.545, 4.478, 10.267], [3.095, 7.167, 10.266], [3.106, 1.805, 10.267], [4.668, 4.512, 10.272], [-0.031, 7.168, 10.272], [0.019, 1.77, 10.272], [1.552, 4.484, 10.275], [-3.107, 7.173, 10.293], [1.894, 3.011, 12.502], [0.1, 4.909, 12.504], [2.642, 5.514, 12.505], [5.127, 6.125, 12.57], [1.182, 0.551, 12.57], [-1.673, 6.755, 12.573], [4.404, 3.608, 12.628], [-0.636, 2.438, 12.628], [0.868, 7.385, 12.632], [-2.433, 4.262, 12.64], [3.722, 1.14, 12.642], [3.348, 8.03, 12.641], [6.205, 1.786, 12.752], [2.959, 4.06, 14.62], [0.477, 3.462, 14.62], [1.2, 5.91, 14.622], [-3.113, 7.168, 14.623], [2.259, 1.592, 14.633], [-1.311, 5.303, 14.634], [3.688, 6.539, 14.633], [5.467, 4.683, 14.661], [-0.239, 0.98, 14.66], [-0.592, 7.772, 14.663], [4.756, 2.197, 14.714], [7.282, 2.839, 14.712], [6.574, 0.33, 14.714], [-0.243, 6.336, 16.686], [2.26, 6.946, 16.699], [5.123, 0.75, 16.721], [3.322, 2.626, 16.703], [1.543, 4.48, 16.685], [4.769, 7.578, 16.672], [7.643, 1.376, 16.716], [5.843, 3.246, 16.72], [4.045, 5.098, 16.686], [2.615, 0.137, 16.676], [0.829, 2.006, 16.684], [-0.95, 3.869, 16.701], [-2.752, 5.723, 16.676], [0.824, 7.371, 18.732], [3.337, 7.992, 18.717], [6.202, 1.789, 18.736], [4.408, 3.655, 18.734], [2.619, 5.513, 18.728], [1.179, 0.551, 18.71], [-0.606, 2.418, 18.728], [-2.392, 4.28, 18.73], [5.131, 6.136, 18.713], [3.683, 1.17, 18.729], [1.894, 3.039, 18.731], [0.113, 4.901, 18.733], [-1.683, 6.758, 18.718], [6.564, 0.329, 20.758], [-0.262, 0.969, 20.752], [7.269, 2.826, 20.77], [5.494, 4.697, 20.76], [3.704, 6.56, 20.754], [2.241, 1.585, 20.758], [0.452, 3.455, 20.766], [-1.326, 5.316, 20.773], [-3.114, 7.182, 20.76], [4.767, 2.195, 20.761], [2.976, 4.078, 20.763], [1.187, 5.927, 20.774], [-0.61, 7.784, 20.765]]}, "structure_relaxed_in_r2scan": {"lattice_angstrom": [[9.318, 0.0, 0.0], [-4.659, 8.069, 0.0], [0.155, -0.933, 36.963]], "species": ["Cu", "Cu", "Cu", "Cu", "Cu", "Cu", "Cu", "Cu", "Cu", "Cu", "Cu", "Cu", "Cu", "Cu", "Cu", "Cu", "Cu", "Cu", "Cu", "Cu", "Cu", "Cu", "Cu", "Cu", "Cu", "Cu", "N", "N", "N", "N", "N", "N", "N", "N", "N", "Al", "Al", "Al", "Al", "Al", "Al", "Al", "Al", "Al", "N", "N", "N", "N", "N", "N", "N", "N", "N", "Al", "Al", "Al", "Al", "Al", "Al", "Al", "Al", "Al", "N", "N", "N", "N", "N", "N", "N", "N", "N", "Al", "Al", "Al", "Al", "Al", "Al", "Al", "Al", "Al", "N", "N", "N", "N", "N", "N", "N", "N", "N", "Al", "Al", "Al", "Al", "Al", "Al", "Al", "Al", "Al", "N", "N", "N", "N", "N", "N", "N", "N", "N", "Al", "Al", "Al", "Al", "Al", "Al", "Al", "Al", "Al", "N", "N", "N", "N", "N", "N", "N", "N", "N", "Al", "Al", "Al", "Al", "Al", "Al", "Al", "Al", "Al", "N", "N", "N", "N", "N", "N", "N", "N", "N", "Al", "Al", "Al", "Al", "Al", "Al", "Al", "Al", "Al", "N", "N", "N", "N", "N", "N", "N", "N", "N", "Al", "Al", "Al", "Al", "Al", "Al", "Al", "Al", "Al", "N", "N", "N", "N", "N", "N", "N", "N", "N", "Al", "Al", "Al", "Al", "Al", "Al", "Al", "Al", "Al", "Cu", "Cu", "Cu", "Cu", "Cu", "Cu", "Cu", "Cu", "Cu", "Cu", "Cu", "Cu", "Cu", "Cu", "Cu", "Cu", "Cu", "Cu", "Cu", "Cu", "Cu", "Cu", "Cu", "Cu", "Cu", "Cu", "Cu", "Cu", "Cu", "Cu", "Cu", "Cu", "Cu", "Cu", "Cu", "Cu", "Cu", "Cu", "Cu", "Cu", "Cu", "Cu", "Cu", "Cu", "Cu", "Cu", "Cu", "Cu", "Cu", "Cu", "Cu", "Cu", "Cu", "Cu", "Cu", "Cu", "Cu", "Cu", "Cu", "Cu", "Cu", "Cu", "Cu", "Cu", "Cu"], "cartesian_positions_angstrom": [[3.212, 3.532, -14.207], [3.968, 6.072, -14.179], [0.654, 2.924, -14.169], [5.047, 1.623, -14.169], [5.716, 4.179, -14.174], [7.492, 2.284, -14.172], [0.018, 0.476, -14.168], [1.412, 5.375, -14.144], [2.177, 7.844, -14.154], [2.539, 1.075, -14.143], [-2.855, 6.697, -14.117], [-1.129, 4.784, -14.115], [-0.34, 7.237, -14.103], [4.212, 4.633, -12.232], [1.774, 3.8, -12.182], [3.754, 2.157, -12.174], [2.487, 6.282, -12.124], [-2.673, 5.295, -12.111], [6.072, 2.778, -12.155], [4.973, 7.206, -12.114], [5.529, 0.152, -12.107], [-0.035, 5.665, -12.101], [-1.678, 7.773, -12.099], [-0.841, 3.256, -12.115], [1.153, 1.505, -12.131], [7.897, 0.847, -12.149], [3.115, 5.384, -10.288], [4.656, 2.683, -10.292], [1.553, 2.694, -10.289], [4.66, 8.065, -10.257], [-1.553, 2.696, -10.253], [1.548, 8.071, -10.215], [-3.097, 5.374, -10.178], [-1.559, 8.065, -10.158], [0.005, 5.389, -10.155], [-0.001, 1.797, -9.679], [3.108, 7.175, -9.668], [6.209, 1.79, -9.669], [4.665, 4.478, -9.669], [1.556, 4.491, -9.664], [3.1, 1.789, -9.664], [-3.103, 7.166, -9.644], [-1.545, 4.488, -9.645], [-0.005, 7.175, -9.635], [0.003, 1.792, -7.772], [4.654, 4.478, -7.764], [3.107, 7.172, -7.763], [6.212, 1.8, -7.764], [1.564, 4.48, -7.759], [3.105, 1.802, -7.759], [-3.113, 7.173, -7.739], [-1.55, 4.477, -7.738], [0.003, 7.178, -7.729], [0.005, 5.38, -7.174], [6.213, 0.004, -7.171], [3.104, 0.003, -7.173], [6.211, 5.376, -7.174], [9.316, 0.001, -7.17], [1.554, 2.691, -7.171], [-1.55, 2.689, -7.171], [3.109, 5.379, -7.17], [4.658, 2.691, -7.17], [-0.002, 0.002, -5.268], [-1.552, 2.687, -5.269], [-3.107, 5.378, -5.268], [3.104, 0.003, -5.267], [1.552, 2.69, -5.269], [0.003, 5.378, -5.268], [6.215, 0.003, -5.268], [4.659, 2.69, -5.268], [3.107, 5.381, -5.269], [3.106, 7.174, -4.682], [6.213, 1.794, -4.682], [4.66, 4.483, -4.682], [-3.106, 7.173, -4.686], [-0.0, 1.793, -4.681], [-1.552, 4.483, -4.686], [0.0, 7.174, -4.687], [3.106, 1.793, -4.682], [1.553, 4.483, -4.683], [3.106, 7.173, -2.781], [6.212, 1.793, -2.781], [4.659, 4.483, -2.781], [-3.106, 7.173, -2.781], [0.0, 1.793, -2.781], [-1.553, 4.483, -2.781], [0.0, 7.173, -2.781], [3.106, 1.793, -2.781], [1.553, 4.483, -2.781], [0.0, 0.0, -2.193], [-1.553, 2.69, -2.193], [-3.106, 5.38, -2.193], [3.106, 0.0, -2.193], [1.553, 2.69, -2.193], [0.0, 5.38, -2.193], [6.212, 0.0, -2.193], [4.659, 2.69, -2.193], [3.106, 5.38, -2.193], [0.0, 0.0, -0.294], [-1.553, 2.69, -0.294], [-3.106, 5.38, -0.294], [3.106, 0.0, -0.294], [1.553, 2.69, -0.294], [0.0, 5.38, -0.294], [6.212, 0.0, -0.294], [4.659, 2.69, -0.294], [3.106, 5.38, -0.294], [3.106, 7.173, 0.294], [6.212, 1.793, 0.294], [4.659, 4.483, 0.294], [-3.106, 7.173, 0.294], [0.0, 1.793, 0.294], [-1.553, 4.483, 0.294], [0.0, 7.173, 0.294], [3.106, 1.793, 0.294], [1.553, 4.483, 0.294], [3.106, 7.173, 2.193], [6.212, 1.793, 2.193], [4.659, 4.483, 2.193], [-3.106, 7.173, 2.193], [0.0, 1.793, 2.193], [-1.553, 4.483, 2.193], [0.0, 7.173, 2.193], [3.106, 1.793, 2.193], [1.553, 4.483, 2.193], [0.0, 0.0, 2.781], [-1.553, 2.69, 2.781], [-3.106, 5.38, 2.781], [3.106, 0.0, 2.781], [1.553, 2.69, 2.781], [0.0, 5.38, 2.781], [6.212, 0.0, 2.781], [4.659, 2.69, 2.781], [3.106, 5.38, 2.781], [-0.002, -0.001, 4.683], [-1.554, 2.688, 4.684], [-3.107, 5.379, 4.683], [3.104, -0.0, 4.683], [1.552, 2.689, 4.683], [-0.002, 5.379, 4.683], [6.209, 0.0, 4.684], [4.658, 2.69, 4.684], [3.104, 5.38, 4.683], [3.103, 7.173, 5.268], [6.21, 1.792, 5.272], [4.657, 4.483, 5.268], [-3.107, 7.172, 5.268], [-0.001, 1.792, 5.269], [-1.555, 4.481, 5.269], [-0.003, 7.172, 5.269], [3.106, 1.793, 5.269], [1.551, 4.482, 5.266], [-3.108, 7.172, 7.169], [1.55, 4.481, 7.169], [4.656, 4.485, 7.171], [0.0, 1.791, 7.172], [-0.005, 7.17, 7.173], [3.106, 1.793, 7.173], [-1.556, 4.478, 7.172], [3.1, 7.174, 7.171], [6.209, 1.792, 7.178], [3.101, 5.38, 7.752], [-0.004, 5.376, 7.754], [-3.107, 5.38, 7.756], [-4.662, 8.066, 7.756], [1.552, 2.69, 7.754], [3.101, -0.001, 7.758], [-1.552, 2.686, 7.761], [1.546, 8.066, 7.761], [4.656, 2.694, 7.76], [-3.1, 5.38, 9.661], [4.652, 8.059, 9.66], [3.096, 0.006, 9.664], [3.098, 5.38, 9.658], [-0.004, 5.375, 9.662], [1.55, 2.691, 9.663], [-1.548, 2.68, 9.671], [1.537, 8.064, 9.669], [4.657, 2.702, 9.669], [6.206, 1.792, 10.274], [-1.547, 4.477, 10.289], [3.092, 7.164, 10.288], [3.102, 1.805, 10.288], [4.66, 4.506, 10.288], [-0.026, 7.166, 10.29], [0.011, 1.774, 10.286], [1.549, 4.483, 10.288], [-3.111, 7.172, 10.304], [1.879, 3.026, 12.553], [0.093, 4.918, 12.555], [2.622, 5.518, 12.548], [5.113, 6.133, 12.584], [1.169, 0.563, 12.592], [-1.684, 6.769, 12.595], [4.397, 3.631, 12.654], [-0.649, 2.435, 12.656], [0.843, 7.398, 12.66], [-2.425, 4.281, 12.671], [3.7, 1.169, 12.675], [3.329, 8.021, 12.667], [6.192, 1.802, 12.755], [2.961, 4.055, 14.657], [0.469, 3.46, 14.656], [1.2, 5.917, 14.656], [-3.119, 7.167, 14.64], [2.254, 1.585, 14.665], [-1.317, 5.31, 14.665], [3.686, 6.542, 14.658], [5.462, 4.685, 14.681], [-0.248, 0.982, 14.68], [-0.594, 7.776, 14.684], [4.757, 2.197, 14.73], [7.271, 2.844, 14.729], [6.572, 0.34, 14.726], [-0.23, 6.339, 16.701], [2.268, 6.959, 16.707], [5.132, 0.757, 16.729], [3.334, 2.632, 16.716], [1.551, 4.486, 16.698], [4.779, 7.593, 16.682], [7.652, 1.388, 16.723], [5.849, 3.253, 16.73], [4.052, 5.111, 16.698], [2.627, 0.138, 16.69], [0.841, 2.014, 16.698], [-0.944, 3.872, 16.714], [-2.743, 5.73, 16.689], [0.841, 7.368, 18.741], [3.35, 7.991, 18.724], [6.217, 1.79, 18.743], [4.423, 3.662, 18.743], [2.63, 5.513, 18.735], [1.2, 0.546, 18.721], [-0.587, 2.41, 18.739], [-2.376, 4.281, 18.74], [5.144, 6.142, 18.719], [3.702, 1.171, 18.74], [1.913, 3.036, 18.743], [0.128, 4.892, 18.746], [-1.663, 6.755, 18.729], [6.597, 0.338, 20.758], [-0.224, 0.97, 20.754], [7.307, 2.836, 20.77], [5.531, 4.707, 20.767], [3.736, 6.562, 20.756], [2.276, 1.587, 20.761], [0.484, 3.458, 20.777], [-1.291, 5.321, 20.786], [-3.074, 7.184, 20.764], [4.803, 2.205, 20.765], [3.006, 4.081, 20.773], [1.216, 5.932, 20.781], [-0.575, 7.788, 20.769]]}}, {"contact_face": "(100)", "contact_strains_percent": [6.3, 2.3], "area_angstrom2": 41.8, "formula": "Al45Cu48N45", "electron_barrier_eV": 2.42, "hole_barrier_eV": 3.19, "interface_energy_J_per_m2": 2.2, "rough_electron_barrier_at_the_opposite_face_eV": 3.7, "k_mesh": [6, 4, 1], "largest_force_eV_per_angstrom": 0.023, "relaxation_settled": true, "thickest_mixed_layer_angstrom": 0.0, "contact_atoms": 48, "contact_atoms_over_3.6_angstrom_from_the_semiconductors": 36, "structure_from_the_learned_potential": {"lattice_angstrom": [[0.0, 5.38, 0.0], [-7.765, -2.69, 0.0], [-1.319, 1.586, 36.25]], "species": ["Cu", "Cu", "Cu", "Cu", "Cu", "Cu", "Cu", "Cu", "Cu", "Cu", "Cu", "Cu", "N", "N", "N", "N", "N", "Al", "Al", "Al", "Al", "Al", "N", "N", "N", "N", "N", "Al", "Al", "Al", "Al", "Al", "N", "N", "N", "N", "N", "Al", "Al", "Al", "Al", "Al", "N", "N", "N", "N", "N", "Al", "Al", "Al", "Al", "Al", "N", "N", "N", "N", "N", "Al", "Al", "Al", "Al", "Al", "N", "N", "N", "N", "N", "Al", "Al", "Al", "Al", "Al", "N", "N", "N", "N", "N", "Al", "Al", "Al", "Al", "Al", "N", "N", "N", "N", "N", "Al", "Al", "Al", "Al", "Al", "N", "N", "N", "N", "N", "Al", "Al", "Al", "Al", "Al", "Cu", "Cu", "Cu", "Cu", "Cu", "Cu", "Cu", "Cu", "Cu", "Cu", "Cu", "Cu", "Cu", "Cu", "Cu", "Cu", "Cu", "Cu", "Cu", "Cu", "Cu", "Cu", "Cu", "Cu", "Cu", "Cu", "Cu", "Cu", "Cu", "Cu", "Cu", "Cu", "Cu", "Cu", "Cu", "Cu"], "cartesian_positions_angstrom": [[-5.185, -1.218, -13.778], [-2.593, 1.472, -13.778], [-5.188, 1.456, -13.774], [-2.59, 4.145, -13.774], [-0.007, 1.487, -13.768], [-0.007, 4.144, -13.756], [-6.412, 0.11, -12.099], [-1.366, 2.799, -12.099], [-3.777, 0.113, -12.097], [-4.003, 2.804, -12.098], [-6.528, 2.835, -12.051], [-1.253, 0.146, -12.051], [-7.766, -2.69, -10.307], [-3.101, -0.007, -10.238], [-4.665, 2.682, -10.235], [-6.213, -0.013, -10.18], [-1.553, 2.676, -10.178], [-7.765, -0.91, -9.662], [-4.66, -0.91, -9.661], [-6.213, 1.774, -9.662], [-3.107, 1.779, -9.661], [-1.554, 4.464, -9.661], [-6.217, 1.797, -7.762], [-1.548, 4.487, -7.762], [-4.654, -0.9, -7.756], [-3.11, 1.79, -7.756], [-7.764, -0.908, -7.756], [-1.552, 2.687, -7.182], [-6.212, -0.003, -7.182], [-4.659, 2.688, -7.173], [-3.105, -0.001, -7.172], [-7.765, -2.691, -7.163], [-6.212, -0.001, -5.275], [-3.104, -0.002, -5.269], [-4.66, 2.688, -5.27], [0.0, -0.002, -5.264], [-1.553, 2.689, -5.275], [-0.0, 1.794, -4.685], [-4.66, -0.898, -4.685], [-6.211, 1.79, -4.682], [-1.553, 4.48, -4.682], [-3.105, 1.792, -4.685], [0.0, 1.793, -2.781], [-4.659, -0.897, -2.781], [-6.212, 1.793, -2.781], [-1.553, 4.483, -2.781], [-3.106, 1.793, -2.781], [-6.212, 0.0, -2.193], [-3.106, 0.0, -2.193], [-4.659, 2.69, -2.193], [0.0, 0.0, -2.193], [-1.553, 2.69, -2.193], [-6.212, 0.0, -0.294], [-3.106, 0.0, -0.294], [-4.659, 2.69, -0.294], [0.0, 0.0, -0.294], [-1.553, 2.69, -0.294], [0.0, 1.793, 0.294], [-4.659, -0.897, 0.294], [-6.212, 1.793, 0.294], [-1.553, 4.483, 0.294], [-3.106, 1.793, 0.294], [0.0, 1.793, 2.193], [-4.659, -0.897, 2.193], [-6.212, 1.793, 2.193], [-1.553, 4.483, 2.193], [-3.106, 1.793, 2.193], [-6.212, 0.0, 2.781], [-3.106, 0.0, 2.781], [-4.659, 2.69, 2.781], [0.0, 0.0, 2.781], [-1.553, 2.69, 2.781], [-6.212, 0.002, 4.69], [-3.107, 0.0, 4.692], [-4.659, 2.69, 4.692], [-0.0, -0.0, 4.694], [-1.553, 2.692, 4.689], [-0.0, 1.796, 5.26], [-4.661, -0.896, 5.262], [-6.211, 1.793, 5.264], [-1.554, 4.483, 5.264], [-3.104, 1.795, 5.261], [-0.0, 1.798, 7.174], [-3.101, 1.797, 7.177], [-4.664, -0.893, 7.178], [-6.208, 1.794, 7.185], [-1.556, 4.483, 7.186], [-7.764, -2.682, 7.727], [-3.113, 0.005, 7.733], [-4.651, 2.694, 7.736], [-6.217, -0.001, 7.743], [-1.549, 2.688, 7.744], [0.0, 5.38, 9.652], [-3.12, -0.001, 9.664], [-4.647, 2.688, 9.668], [-6.224, -0.005, 9.687], [-1.546, 2.684, 9.689], [-1.562, 4.494, 10.229], [-6.205, 1.803, 10.236], [-4.675, -0.901, 10.291], [-3.095, 1.785, 10.299], [-0.003, 1.772, 10.331], [-1.337, 3.04, 12.392], [-6.48, 0.354, 12.4], [-3.939, 3.064, 12.454], [-3.886, 0.376, 12.463], [-1.313, 0.382, 12.486], [-6.518, 3.071, 12.486], [-0.031, 4.368, 14.097], [-2.604, 4.385, 14.107], [-5.219, 1.701, 14.109], [-5.2, -0.964, 14.117], [-0.029, 1.742, 14.116], [-2.622, 1.73, 14.117], [-1.326, 3.055, 15.814], [-3.92, 3.055, 15.799], [-6.507, 3.053, 15.784], [-1.319, 0.363, 15.783], [-3.904, 0.365, 15.796], [-6.497, 0.365, 15.812], [-2.619, 4.4, 17.47], [-5.207, -0.983, 17.471], [-0.029, 1.704, 17.471], [-2.618, 1.706, 17.469], [-5.206, 1.711, 17.47], [-0.03, 4.402, 17.471], [-3.913, 0.365, 19.135], [-6.502, 0.363, 19.136], [-1.324, 3.053, 19.134], [-3.911, 3.053, 19.136], [-6.5, 3.054, 19.136], [-1.325, 0.365, 19.132], [-5.21, 1.708, 20.807], [-0.036, 4.401, 20.804], [-2.614, 4.401, 20.804], [-5.204, -0.982, 20.807], [-0.033, 1.708, 20.811], [-2.616, 1.707, 20.811]]}, "structure_relaxed_in_r2scan": {"lattice_angstrom": [[0.0, 5.38, 0.0], [-7.765, -2.69, 0.0], [-1.305, 1.581, 36.284]], "species": ["Cu", "Cu", "Cu", "Cu", "Cu", "Cu", "Cu", "Cu", "Cu", "Cu", "Cu", "Cu", "N", "N", "N", "N", "N", "Al", "Al", "Al", "Al", "Al", "N", "N", "N", "N", "N", "Al", "Al", "Al", "Al", "Al", "N", "N", "N", "N", "N", "Al", "Al", "Al", "Al", "Al", "N", "N", "N", "N", "N", "Al", "Al", "Al", "Al", "Al", "N", "N", "N", "N", "N", "Al", "Al", "Al", "Al", "Al", "N", "N", "N", "N", "N", "Al", "Al", "Al", "Al", "Al", "N", "N", "N", "N", "N", "Al", "Al", "Al", "Al", "Al", "N", "N", "N", "N", "N", "Al", "Al", "Al", "Al", "Al", "N", "N", "N", "N", "N", "Al", "Al", "Al", "Al", "Al", "Cu", "Cu", "Cu", "Cu", "Cu", "Cu", "Cu", "Cu", "Cu", "Cu", "Cu", "Cu", "Cu", "Cu", "Cu", "Cu", "Cu", "Cu", "Cu", "Cu", "Cu", "Cu", "Cu", "Cu", "Cu", "Cu", "Cu", "Cu", "Cu", "Cu", "Cu", "Cu", "Cu", "Cu", "Cu", "Cu"], "cartesian_positions_angstrom": [[-5.189, -1.216, -13.777], [-2.605, 1.475, -13.773], [-5.194, 1.453, -13.764], [-2.599, 4.142, -13.767], [-0.015, 1.494, -13.78], [-0.014, 4.134, -13.759], [-6.423, 0.107, -12.094], [-1.366, 2.797, -12.095], [-3.774, 0.116, -12.081], [-4.02, 2.806, -12.083], [-6.551, 2.836, -12.073], [-1.248, 0.147, -12.07], [-7.766, -2.683, -10.299], [-3.104, 0.002, -10.222], [-4.661, 2.691, -10.218], [-6.215, -0.005, -10.177], [-1.551, 2.684, -10.176], [-7.765, -0.904, -9.663], [-4.661, -0.902, -9.656], [-6.214, 1.783, -9.662], [-3.105, 1.788, -9.656], [-1.552, 4.472, -9.66], [-6.217, 1.799, -7.756], [-1.548, 4.489, -7.756], [-4.655, -0.897, -7.746], [-3.108, 1.793, -7.746], [-7.764, -0.905, -7.75], [-1.551, 2.689, -7.178], [-6.212, -0.0, -7.179], [-4.66, 2.69, -7.171], [-3.105, 0.001, -7.17], [-7.764, -2.689, -7.162], [-6.212, 0.001, -5.27], [-3.104, -0.001, -5.265], [-4.66, 2.689, -5.266], [0.0, -0.0, -5.261], [-1.553, 2.691, -5.27], [0.0, 1.795, -4.686], [-4.659, -0.896, -4.687], [-6.211, 1.792, -4.684], [-1.553, 4.482, -4.684], [-3.105, 1.794, -4.687], [0.0, 1.793, -2.781], [-4.659, -0.897, -2.781], [-6.212, 1.793, -2.781], [-1.553, 4.483, -2.781], [-3.106, 1.793, -2.781], [-6.212, 0.0, -2.193], [-3.106, 0.0, -2.193], [-4.659, 2.69, -2.193], [0.0, 0.0, -2.193], [-1.553, 2.69, -2.193], [-6.212, 0.0, -0.294], [-3.106, 0.0, -0.294], [-4.659, 2.69, -0.294], [0.0, 0.0, -0.294], [-1.553, 2.69, -0.294], [0.0, 1.793, 0.294], [-4.659, -0.897, 0.294], [-6.212, 1.793, 0.294], [-1.553, 4.483, 0.294], [-3.106, 1.793, 0.294], [0.0, 1.793, 2.193], [-4.659, -0.897, 2.193], [-6.212, 1.793, 2.193], [-1.553, 4.483, 2.193], [-3.106, 1.793, 2.193], [-6.212, 0.0, 2.781], [-3.106, 0.0, 2.781], [-4.659, 2.69, 2.781], [0.0, 0.0, 2.781], [-1.553, 2.69, 2.781], [-6.213, 0.002, 4.684], [-3.107, 0.001, 4.686], [-4.66, 2.691, 4.686], [-0.001, 0.001, 4.688], [-1.554, 2.692, 4.684], [-0.001, 1.796, 5.265], [-4.661, -0.895, 5.266], [-6.212, 1.794, 5.268], [-1.555, 4.483, 5.268], [-3.106, 1.795, 5.266], [-0.002, 1.798, 7.168], [-3.104, 1.796, 7.171], [-4.665, -0.894, 7.171], [-6.211, 1.794, 7.176], [-1.557, 4.483, 7.176], [-7.766, -2.684, 7.746], [-3.114, 0.004, 7.751], [-4.654, 2.693, 7.753], [-6.217, -0.001, 7.758], [-1.552, 2.689, 7.759], [-0.002, 5.379, 9.646], [-3.118, -0.003, 9.657], [-4.651, 2.687, 9.661], [-6.221, -0.007, 9.675], [-1.549, 2.683, 9.677], [-1.56, 4.492, 10.26], [-6.21, 1.8, 10.263], [-4.67, -0.903, 10.302], [-3.098, 1.784, 10.305], [-0.002, 1.774, 10.326], [-1.333, 3.031, 12.437], [-6.477, 0.341, 12.442], [-3.93, 3.048, 12.482], [-3.883, 0.357, 12.49], [-1.312, 0.37, 12.509], [-6.507, 3.06, 12.507], [-0.024, 4.358, 14.134], [-2.598, 4.371, 14.143], [-5.215, 1.688, 14.147], [-5.191, -0.979, 14.15], [-0.027, 1.728, 14.148], [-2.625, 1.717, 14.154], [-1.318, 3.044, 15.832], [-3.914, 3.048, 15.816], [-6.503, 3.048, 15.798], [-1.316, 0.355, 15.796], [-3.902, 0.352, 15.813], [-6.493, 0.352, 15.83], [-2.616, 4.395, 17.492], [-5.204, -0.992, 17.494], [-0.026, 1.693, 17.494], [-2.612, 1.697, 17.489], [-5.201, 1.704, 17.487], [-0.026, 4.398, 17.49], [-3.912, 0.359, 19.169], [-6.499, 0.358, 19.17], [-1.319, 3.047, 19.17], [-3.904, 3.045, 19.169], [-6.493, 3.045, 19.17], [-1.321, 0.357, 19.17], [-5.198, 1.702, 20.845], [-0.023, 4.397, 20.84], [-2.617, 4.395, 20.839], [-5.205, -0.99, 20.842], [-0.028, 1.699, 20.846], [-2.612, 1.699, 20.847]]}}, {"contact_face": "(100)", "contact_strains_percent": [6.3, -1.8], "area_angstrom2": 66.8, "formula": "Al72Cu80N72", "electron_barrier_eV": 2.48, "hole_barrier_eV": 3.13, "interface_energy_J_per_m2": 2.16, "rough_electron_barrier_at_the_opposite_face_eV": 3.63, "k_mesh": [6, 2, 1], "largest_force_eV_per_angstrom": 0.009, "relaxation_settled": true, "thickest_mixed_layer_angstrom": 0.0, "contact_atoms": 80, "contact_atoms_over_3.6_angstrom_from_the_semiconductors": 60, "structure_from_the_learned_potential": {"lattice_angstrom": [[0.0, 5.38, 0.0], [-12.424, 0.0, 0.0], [4.95, -1.067, 36.663]], "species": ["Cu", "Cu", "Cu", "Cu", "Cu", "Cu", "Cu", "Cu", "Cu", "Cu", "Cu", "Cu", "Cu", "Cu", "Cu", "Cu", "Cu", "Cu", "Cu", "Cu", "N", "N", "N", "N", "N", "N", "N", "N", "Al", "Al", "Al", "Al", "Al", "Al", "Al", "Al", "N", "N", "N", "N", "N", "N", "N", "N", "Al", "Al", "Al", "Al", "Al", "Al", "Al", "Al", "N", "N", "N", "N", "N", "N", "N", "N", "Al", "Al", "Al", "Al", "Al", "Al", "Al", "Al", "N", "N", "N", "N", "N", "N", "N", "N", "Al", "Al", "Al", "Al", "Al", "Al", "Al", "Al", "N", "N", "N", "N", "N", "N", "N", "N", "Al", "Al", "Al", "Al", "Al", "Al", "Al", "Al", "N", "N", "N", "N", "N", "N", "N", "N", "Al", "Al", "Al", "Al", "Al", "Al", "Al", "Al", "N", "N", "N", "N", "N", "N", "N", "N", "Al", "Al", "Al", "Al", "Al", "Al", "Al", "Al", "N", "N", "N", "N", "N", "N", "N", "N", "Al", "Al", "Al", "Al", "Al", "Al", "Al", "Al", "N", "N", "N", "N", "N", "N", "N", "N", "Al", "Al", "Al", "Al", "Al", "Al", "Al", "Al", "Cu", "Cu", "Cu", "Cu", "Cu", "Cu", "Cu", "Cu", "Cu", "Cu", "Cu", "Cu", "Cu", "Cu", "Cu", "Cu", "Cu", "Cu", "Cu", "Cu", "Cu", "Cu", "Cu", "Cu", "Cu", "Cu", "Cu", "Cu", "Cu", "Cu", "Cu", "Cu", "Cu", "Cu", "Cu", "Cu", "Cu", "Cu", "Cu", "Cu", "Cu", "Cu", "Cu", "Cu", "Cu", "Cu", "Cu", "Cu", "Cu", "Cu", "Cu", "Cu", "Cu", "Cu", "Cu", "Cu", "Cu", "Cu", "Cu", "Cu"], "cartesian_positions_angstrom": [[-2.315, 4.146, -13.831], [-2.318, 1.454, -13.831], [-9.772, 1.466, -13.829], [-7.284, 4.154, -13.83], [-12.253, 1.477, -13.828], [-4.802, 4.168, -13.827], [-7.281, 1.448, -13.825], [-9.775, 4.137, -13.824], [-12.251, 4.134, -13.817], [-4.804, 1.443, -13.817], [-8.451, 2.797, -12.108], [-3.494, 0.104, -12.106], [-1.142, 2.794, -12.107], [-8.604, 0.108, -12.108], [-10.985, 2.795, -12.103], [-6.078, 0.104, -12.103], [-1.02, 0.124, -12.093], [-3.609, 2.816, -12.089], [-6.019, 2.834, -12.051], [-11.033, 0.146, -12.047], [-4.667, 2.688, -10.298], [-12.416, -0.002, -10.296], [-9.327, 5.372, -10.25], [-7.758, 2.682, -10.245], [-1.556, 2.679, -10.201], [-3.104, 5.369, -10.198], [-6.212, 5.366, -10.177], [-10.87, 2.676, -10.176], [-7.767, 4.468, -9.663], [-9.316, 1.778, -9.662], [-3.11, 1.778, -9.663], [-1.55, 4.468, -9.663], [-12.424, 1.778, -9.662], [-4.659, 4.468, -9.662], [-6.213, 1.773, -9.656], [-10.872, 4.462, -9.656], [-3.113, 1.796, -7.762], [-1.545, 4.485, -7.762], [-7.77, 4.479, -7.759], [-9.312, 1.788, -7.759], [-10.874, 4.488, -7.76], [-6.208, 1.798, -7.76], [-0.001, 1.783, -7.758], [-4.657, 4.473, -7.757], [-6.212, 5.376, -7.182], [-10.87, 2.686, -7.182], [-3.106, -0.002, -7.18], [-1.553, 2.688, -7.18], [-7.765, 2.688, -7.171], [-9.317, -0.001, -7.17], [-0.0, -0.001, -7.163], [-4.658, 2.689, -7.163], [-9.319, -0.002, -5.269], [-10.87, 2.688, -5.276], [-6.212, 5.378, -5.276], [-7.764, 2.688, -5.269], [-3.105, 5.378, -5.275], [-4.659, 2.688, -5.264], [0.0, -0.002, -5.264], [-1.554, 2.689, -5.275], [-10.871, 4.48, -4.682], [-0.0, 1.794, -4.684], [-7.764, 4.482, -4.684], [-9.318, 1.793, -4.684], [-4.659, 4.484, -4.684], [-6.212, 1.79, -4.682], [-1.554, 4.481, -4.683], [-3.105, 1.791, -4.683], [-10.871, 4.483, -2.781], [0.0, 1.793, -2.781], [-7.765, 4.483, -2.781], [-9.318, 1.793, -2.781], [-4.659, 4.483, -2.781], [-6.212, 1.793, -2.781], [-1.553, 4.483, -2.781], [-3.106, 1.793, -2.781], [-9.318, 0.0, -2.193], [-10.871, 2.69, -2.193], [-6.212, 5.38, -2.193], [-7.765, 2.69, -2.193], [-3.106, 5.38, -2.193], [-4.659, 2.69, -2.193], [0.0, 0.0, -2.193], [-1.553, 2.69, -2.193], [-9.318, 0.0, -0.294], [-10.871, 2.69, -0.294], [-6.212, 5.38, -0.294], [-7.765, 2.69, -0.294], [-3.106, 5.38, -0.294], [-4.659, 2.69, -0.294], [0.0, 0.0, -0.294], [-1.553, 2.69, -0.294], [-10.871, 4.483, 0.294], [0.0, 1.793, 0.294], [-7.765, 4.483, 0.294], [-9.318, 1.793, 0.294], [-4.659, 4.483, 0.294], [-6.212, 1.793, 0.294], [-1.553, 4.483, 0.294], [-3.106, 1.793, 0.294], [-10.871, 4.483, 2.193], [0.0, 1.793, 2.193], [-7.765, 4.483, 2.193], [-9.318, 1.793, 2.193], [-4.659, 4.483, 2.193], [-6.212, 1.793, 2.193], [-1.553, 4.483, 2.193], [-3.106, 1.793, 2.193], [-9.318, 0.0, 2.781], [-10.871, 2.69, 2.781], [-6.212, 5.38, 2.781], [-7.765, 2.69, 2.781], [-3.106, 5.38, 2.781], [-4.659, 2.69, 2.781], [0.0, 0.0, 2.781], [-1.553, 2.69, 2.781], [-9.317, 0.001, 4.69], [-10.871, 2.69, 4.692], [-6.212, 5.38, 4.692], [-7.765, 2.691, 4.69], [-3.107, 5.38, 4.691], [-4.659, 2.692, 4.689], [0.0, 0.001, 4.689], [-1.552, 2.69, 4.691], [-10.871, 4.485, 5.26], [-0.0, 1.793, 5.265], [-7.766, 4.483, 5.264], [-9.317, 1.794, 5.264], [-4.659, 4.483, 5.265], [-6.212, 1.795, 5.26], [-1.552, 4.485, 5.261], [-3.107, 1.795, 5.261], [-10.872, 4.486, 7.174], [-6.21, 1.796, 7.174], [-1.549, 4.486, 7.177], [-3.11, 1.797, 7.177], [-9.314, 1.796, 7.183], [-7.768, 4.484, 7.183], [-0.001, 1.794, 7.186], [-4.656, 4.484, 7.186], [-6.214, 0.006, 7.733], [-10.868, 2.697, 7.733], [-1.559, 2.694, 7.735], [-3.099, 0.005, 7.736], [-7.758, 2.69, 7.742], [-9.325, 5.381, 7.741], [-4.662, 2.689, 7.742], [-12.421, 5.378, 7.742], [-6.217, 5.38, 9.661], [-10.867, 2.69, 9.661], [-1.565, 2.689, 9.666], [-3.096, 5.379, 9.667], [-9.332, 5.375, 9.679], [-7.754, 2.686, 9.681], [-4.665, 2.685, 9.684], [-12.42, 5.375, 9.685], [-0.007, 1.804, 10.233], [-4.655, 4.493, 10.235], [-7.776, 4.488, 10.261], [-9.31, 1.798, 10.264], [-3.118, 1.788, 10.297], [-1.545, 4.477, 10.299], [-6.209, 1.779, 10.323], [-10.878, 4.469, 10.322], [-12.274, 0.37, 12.418], [-4.819, 3.06, 12.419], [-7.324, 3.076, 12.444], [-9.77, 0.389, 12.448], [-2.348, 0.402, 12.478], [-2.324, 3.092, 12.481], [-7.29, 0.405, 12.504], [-9.807, 3.096, 12.504], [-12.272, 3.099, 12.507], [-4.825, 0.409, 12.508], [-6.058, 4.4, 14.184], [-11.037, 1.711, 14.184], [-1.082, 1.723, 14.187], [-3.588, 4.414, 14.188], [-8.557, 1.739, 14.196], [-8.536, 4.428, 14.196], [-3.571, 1.751, 14.199], [-1.098, 4.442, 14.199], [-11.03, 4.45, 14.202], [-6.064, 1.76, 14.202], [-9.795, 3.08, 15.925], [-7.309, 3.081, 15.94], [-4.818, 3.082, 15.944], [-2.33, 3.081, 15.93], [-12.272, 3.08, 15.92], [-9.786, 0.392, 15.939], [-7.3, 0.39, 15.925], [-4.822, 0.39, 15.92], [-2.341, 0.392, 15.931], [-12.276, 0.392, 15.944], [-8.546, 1.735, 17.661], [-6.062, 1.732, 17.662], [-3.579, 1.734, 17.661], [-1.094, 1.738, 17.66], [-11.031, 1.739, 17.661], [-8.549, 4.426, 17.66], [-6.062, 4.429, 17.66], [-3.576, 4.427, 17.66], [-1.093, 4.423, 17.661], [-11.033, 4.422, 17.662], [-7.305, 0.388, 19.384], [-4.82, 0.388, 19.385], [-2.335, 0.392, 19.384], [-12.274, 0.394, 19.381], [-9.79, 0.391, 19.385], [-7.304, 3.084, 19.381], [-4.82, 3.083, 19.383], [-2.336, 3.079, 19.385], [-12.275, 3.077, 19.384], [-9.789, 3.08, 19.386], [-6.063, 4.424, 21.114], [-3.576, 4.424, 21.111], [-1.092, 4.428, 21.102], [-11.035, 4.427, 21.104], [-8.546, 4.424, 21.113], [-6.063, 1.738, 21.101], [-3.579, 1.735, 21.11], [-1.092, 1.734, 21.114], [-11.033, 1.734, 21.114], [-8.544, 1.737, 21.106]]}, "structure_relaxed_in_r2scan": {"lattice_angstrom": [[0.0, 5.38, 0.0], [-12.424, 0.0, 0.0], [4.953, -1.082, 36.685]], "species": ["Cu", "Cu", "Cu", "Cu", "Cu", "Cu", "Cu", "Cu", "Cu", "Cu", "Cu", "Cu", "Cu", "Cu", "Cu", "Cu", "Cu", "Cu", "Cu", "Cu", "N", "N", "N", "N", "N", "N", "N", "N", "Al", "Al", "Al", "Al", "Al", "Al", "Al", "Al", "N", "N", "N", "N", "N", "N", "N", "N", "Al", "Al", "Al", "Al", "Al", "Al", "Al", "Al", "N", "N", "N", "N", "N", "N", "N", "N", "Al", "Al", "Al", "Al", "Al", "Al", "Al", "Al", "N", "N", "N", "N", "N", "N", "N", "N", "Al", "Al", "Al", "Al", "Al", "Al", "Al", "Al", "N", "N", "N", "N", "N", "N", "N", "N", "Al", "Al", "Al", "Al", "Al", "Al", "Al", "Al", "N", "N", "N", "N", "N", "N", "N", "N", "Al", "Al", "Al", "Al", "Al", "Al", "Al", "Al", "N", "N", "N", "N", "N", "N", "N", "N", "Al", "Al", "Al", "Al", "Al", "Al", "Al", "Al", "N", "N", "N", "N", "N", "N", "N", "N", "Al", "Al", "Al", "Al", "Al", "Al", "Al", "Al", "N", "N", "N", "N", "N", "N", "N", "N", "Al", "Al", "Al", "Al", "Al", "Al", "Al", "Al", "Cu", "Cu", "Cu", "Cu", "Cu", "Cu", "Cu", "Cu", "Cu", "Cu", "Cu", "Cu", "Cu", "Cu", "Cu", "Cu", "Cu", "Cu", "Cu", "Cu", "Cu", "Cu", "Cu", "Cu", "Cu", "Cu", "Cu", "Cu", "Cu", "Cu", "Cu", "Cu", "Cu", "Cu", "Cu", "Cu", "Cu", "Cu", "Cu", "Cu", "Cu", "Cu", "Cu", "Cu", "Cu", "Cu", "Cu", "Cu", "Cu", "Cu", "Cu", "Cu", "Cu", "Cu", "Cu", "Cu", "Cu", "Cu", "Cu", "Cu"], "cartesian_positions_angstrom": [[-2.316, 4.148, -13.825], [-2.318, 1.456, -13.827], [-9.771, 1.477, -13.827], [-7.287, 4.163, -13.828], [-12.257, 1.49, -13.832], [-4.802, 4.182, -13.832], [-7.286, 1.445, -13.818], [-9.773, 4.133, -13.819], [-12.256, 4.127, -13.815], [-4.804, 1.436, -13.816], [-8.441, 2.804, -12.094], [-3.49, 0.106, -12.098], [-1.149, 2.795, -12.098], [-8.618, 0.113, -12.094], [-10.988, 2.795, -12.1], [-6.076, 0.105, -12.099], [-1.007, 0.129, -12.093], [-3.625, 2.818, -12.094], [-6.013, 2.836, -12.076], [-11.041, 0.147, -12.074], [-4.666, 2.694, -10.286], [-12.416, 0.004, -10.284], [-9.324, 5.38, -10.234], [-7.759, 2.69, -10.23], [-1.554, 2.686, -10.192], [-3.105, 5.376, -10.19], [-6.212, 5.373, -10.173], [-10.871, 2.683, -10.172], [-7.767, 4.475, -9.659], [-9.316, 1.785, -9.659], [-3.11, 1.785, -9.661], [-1.549, 4.475, -9.661], [-12.423, 1.784, -9.662], [-4.659, 4.474, -9.662], [-6.21, 1.78, -9.655], [-10.872, 4.47, -9.655], [-3.113, 1.797, -7.754], [-1.546, 4.487, -7.754], [-7.77, 4.481, -7.749], [-9.313, 1.791, -7.749], [-10.874, 4.488, -7.752], [-6.208, 1.798, -7.752], [-0.002, 1.786, -7.749], [-4.657, 4.475, -7.75], [-6.211, 5.378, -7.179], [-10.871, 2.688, -7.179], [-3.106, -0.0, -7.179], [-1.553, 2.69, -7.178], [-7.764, 2.69, -7.169], [-9.318, 0.0, -7.168], [0.0, 0.001, -7.162], [-4.659, 2.69, -7.162], [-9.318, -0.001, -5.264], [-10.871, 2.69, -5.27], [-6.212, 5.38, -5.27], [-7.764, 2.689, -5.265], [-3.105, 5.38, -5.27], [-4.659, 2.689, -5.261], [0.0, -0.001, -5.261], [-1.554, 2.69, -5.27], [-10.87, 4.482, -4.684], [-0.0, 1.794, -4.686], [-7.764, 4.483, -4.686], [-9.318, 1.793, -4.686], [-4.659, 4.484, -4.686], [-6.212, 1.792, -4.684], [-1.554, 4.482, -4.685], [-3.105, 1.792, -4.685], [-10.871, 4.483, -2.781], [0.0, 1.793, -2.781], [-7.765, 4.483, -2.781], [-9.318, 1.793, -2.781], [-4.659, 4.483, -2.781], [-6.212, 1.793, -2.781], [-1.553, 4.483, -2.781], [-3.106, 1.793, -2.781], [-9.318, 0.0, -2.193], [-10.871, 2.69, -2.193], [-6.212, 5.38, -2.193], [-7.765, 2.69, -2.193], [-3.106, 5.38, -2.193], [-4.659, 2.69, -2.193], [0.0, 0.0, -2.193], [-1.553, 2.69, -2.193], [-9.318, 0.0, -0.294], [-10.871, 2.69, -0.294], [-6.212, 5.38, -0.294], [-7.765, 2.69, -0.294], [-3.106, 5.38, -0.294], [-4.659, 2.69, -0.294], [0.0, 0.0, -0.294], [-1.553, 2.69, -0.294], [-10.871, 4.483, 0.294], [0.0, 1.793, 0.294], [-7.765, 4.483, 0.294], [-9.318, 1.793, 0.294], [-4.659, 4.483, 0.294], [-6.212, 1.793, 0.294], [-1.553, 4.483, 0.294], [-3.106, 1.793, 0.294], [-10.871, 4.483, 2.193], [0.0, 1.793, 2.193], [-7.765, 4.483, 2.193], [-9.318, 1.793, 2.193], [-4.659, 4.483, 2.193], [-6.212, 1.793, 2.193], [-1.553, 4.483, 2.193], [-3.106, 1.793, 2.193], [-9.318, 0.0, 2.781], [-10.871, 2.69, 2.781], [-6.212, 5.38, 2.781], [-7.765, 2.69, 2.781], [-3.106, 5.38, 2.781], [-4.659, 2.69, 2.781], [0.0, 0.0, 2.781], [-1.553, 2.69, 2.781], [-9.318, 0.002, 4.685], [-10.871, 2.691, 4.686], [-6.212, 5.381, 4.687], [-7.765, 2.692, 4.685], [-3.106, 5.382, 4.686], [-4.659, 2.693, 4.684], [-0.0, 0.003, 4.684], [-1.553, 2.692, 4.686], [-10.871, 4.486, 5.265], [-0.001, 1.795, 5.269], [-7.766, 4.485, 5.268], [-9.317, 1.795, 5.268], [-4.658, 4.485, 5.269], [-6.212, 1.796, 5.265], [-1.552, 4.486, 5.266], [-3.107, 1.796, 5.266], [-10.872, 4.488, 7.168], [-6.211, 1.798, 7.168], [-1.551, 4.487, 7.17], [-3.109, 1.797, 7.17], [-9.315, 1.797, 7.174], [-7.768, 4.486, 7.174], [-0.002, 1.796, 7.177], [-4.658, 4.486, 7.177], [-6.214, 0.008, 7.75], [-10.869, 2.697, 7.75], [-1.559, 2.696, 7.753], [-3.101, 0.006, 7.753], [-7.76, 2.692, 7.756], [-9.323, 5.383, 7.756], [-4.661, 2.691, 7.757], [-12.422, 5.38, 7.757], [-6.216, 5.381, 9.652], [-10.867, 2.692, 9.653], [-1.562, 2.69, 9.659], [-3.097, 5.379, 9.659], [-9.327, 5.377, 9.666], [-7.756, 2.687, 9.666], [-4.663, 2.685, 9.671], [-12.42, 5.375, 9.671], [-0.003, 1.803, 10.262], [-4.657, 4.493, 10.263], [-7.772, 4.487, 10.28], [-9.311, 1.798, 10.282], [-3.114, 1.789, 10.305], [-1.545, 4.479, 10.307], [-6.209, 1.782, 10.323], [-10.875, 4.472, 10.322], [-12.278, 0.361, 12.456], [-4.815, 3.051, 12.456], [-7.314, 3.06, 12.476], [-9.777, 0.37, 12.477], [-2.345, 0.382, 12.501], [-2.322, 3.071, 12.502], [-7.294, 0.386, 12.518], [-9.797, 3.078, 12.518], [-12.27, 3.079, 12.524], [-4.823, 0.39, 12.524], [-6.056, 4.388, 14.22], [-11.036, 1.698, 14.22], [-1.08, 1.708, 14.224], [-3.589, 4.398, 14.222], [-8.56, 1.722, 14.225], [-8.533, 4.412, 14.226], [-3.567, 1.736, 14.225], [-1.102, 4.426, 14.224], [-11.027, 4.434, 14.223], [-6.065, 1.744, 14.223], [-9.794, 3.071, 15.935], [-7.308, 3.062, 15.952], [-4.818, 3.06, 15.957], [-2.329, 3.07, 15.942], [-12.271, 3.076, 15.93], [-9.785, 0.375, 15.951], [-7.298, 0.384, 15.935], [-4.821, 0.385, 15.93], [-2.34, 0.377, 15.943], [-12.275, 0.37, 15.958], [-8.547, 1.723, 17.676], [-6.061, 1.718, 17.684], [-3.576, 1.721, 17.677], [-1.093, 1.728, 17.668], [-11.032, 1.729, 17.668], [-8.546, 4.415, 17.672], [-6.062, 4.42, 17.666], [-3.577, 4.417, 17.671], [-1.092, 4.41, 17.682], [-11.03, 4.409, 17.682], [-7.306, 0.373, 19.408], [-4.818, 0.373, 19.408], [-2.333, 0.383, 19.405], [-12.272, 0.389, 19.402], [-9.79, 0.383, 19.406], [-7.302, 3.077, 19.402], [-4.819, 3.077, 19.404], [-2.337, 3.068, 19.408], [-12.275, 3.061, 19.408], [-9.787, 3.067, 19.407], [-6.063, 4.412, 21.142], [-3.579, 4.415, 21.134], [-1.092, 4.419, 21.119], [-11.03, 4.416, 21.121], [-8.544, 4.412, 21.136], [-6.06, 1.729, 21.118], [-3.575, 1.724, 21.129], [-1.092, 1.722, 21.14], [-11.034, 1.723, 21.139], [-8.547, 1.728, 21.124]]}}], "run_times": ["structure search with the learned potential PET-MAD, 7 runs (82 to 253 atoms): 537 to 1,161 s each on 16 vCPUs (AMD EPYC, Intel Xeon).", "r²SCAN relaxation in our DFT code, 3 runs (138 to 253 atoms): 273 to 834 s each on 16 vCPUs (AMD EPYC).", "r²SCAN single point in our DFT code (253 atoms): 1,587 s on 60 vCPUs (Intel Xeon).", "r²SCAN single point in our DFT code, 2 runs (138 to 224 atoms): 274 to 309 s each on 16 vCPUs (AMD EPYC)."]}